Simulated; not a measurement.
{"formula": "Ba7Tl3O2", "space_group": "Cmmm", "property": "magnetic ground state among collinear orders", "method": {"name": "r²SCAN", "program": "dft", "known_error": "On metals with no moment on V to Ni or in an f shell in our tests, it told rightly whether a magnet has a net moment or is an antiferromagnet in 4 of 7, gave moments to 7 of 18 that have no magnetic order, and made weak magnets' moments several times too large. Its competing phases and elements may have used any of our builds. Put on one zero, their energies agreed within 0.13 meV per atom in nine of ten, but about one magnetic run in fifty ended in another state."}, "notes": ["The moments are spins alone, and a site's is that within a sphere whose radius is about 0.4 of its atom's shortest bond.", "A label such as Tl1 counts that element's sites, in the structure's order.", "The values with spin–orbit coupling rest on a further run, with no atom moved and the spins started along c. All the others leave it out."], "caution": "Some of these results are doubtful; see the notes after them.", "structure": {"cell": {"a": 5.451, "b": 26.511, "c": 5.533}, "sites": [["Ba", "2a", 0, 0, 0], ["Ba", "4i", 0, 0.2052, 0], ["Ba", "4i", 0, 0.401, 0], ["Ba", "4j", 0, 0.1062, 0.5], ["Tl", "2c", 0.5, 0, 0.5], ["Tl", "4j", 0, 0.2953, 0.5], ["O", "4i", 0, 0.1041, 0]], "relaxed_in": "r²SCAN", "starting_structure": "a calculated one from the Alexandria database"}, "values": {"magnetic_order": "ferromagnetic", "kind_of_order_is_decided_in_this_method": true, "net_moment_μB_per_formula_unit": 0.55, "magnetisation_T": 0.016, "site_moments_μB": {"Tl1": 0.14}, "spin_polarisation_at_fermi_level_percent": -32, "with_spin_orbit": {"net_spin_moment_μB_per_formula_unit": 0.0}, "without_it_on_the_same_k_points": {"net_spin_moment_μB_per_formula_unit": 0.23}, "list_of_orders": [{"order": "parallel spins", "energy_meV_per_magnetic_atom": 0}, {"order": "no moments", "energy_meV_per_magnetic_atom": 2.3}]}, "ground_state": {"method": "r²SCAN", "program": "dft", "energy_above_hull_meV_per_atom": 11}, "notes_on_the_results": {"notes": ["By their coarse meshes of k-points, the list's energies can be several meV off.", "The polarisation is averaged over about 0.1 eV, and is negative since it favours the minority spin.", "DFT often gives a metal weak moments that the real one lacks, so this one's may not be real.", "This is the lowest state found from six collinear starts. The list's distances and energies, per magnetic atom, are from rougher runs with fewer k-points, on the structure relaxed from parallel spins. With the full k-points, and relaxed only where that promised a gain, the best other state lies 5.5 meV per magnetic atom higher. Most of the moment lies outside the spheres of the atoms that count as magnetic, so these energies aren't couplings between those atoms' spins. The atoms that count as magnetic here are 1/3 of the Tl.", "Its states at the Fermi level have no value with spin–orbit coupling, since the ground state and the further runs with it and without it don't all have the same net moment, which may or may not be the coupling's doing.", "The moments vanish in a run with spin–orbit coupling, so the magnetic order that is given may exist only without it."]}}